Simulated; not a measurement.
{"formula": "KTlIn2Br4", "space_group": "P2/m", "property": "relaxed structure and formation energy", "method": {"name": "r²SCAN+rVV10", "program": "our DFT code"}, "notes": ["A learned potential took the relaxation's first steps, and DFT finished it. No distortion of lower symmetry was looked for, except any that an order of spins or orbitals brings, so the crystal may be unstable against one.", "The values with spin–orbit coupling rest on a further run, with no atom moved. All the others leave it out. In our tests on six compounds, our DFT code and VASP differed by 0.01 eV per atom on average in the coupling's effect on the formation energy.", "The hull is built from a list of measured and predicted phases of these elements, in the same method. Most of those were relaxed by a learned potential and then loosely by DFT, which in a few left the potential's cell as it was.", "Without spin–orbit coupling, which lowers free atoms of Tl, Pb, Bi and Po, the cohesive energy is too high.", "A label such as In1 counts that element's sites, in the structure's order.", "The formation energy is relative to bcc K, hcp Tl, fcc In and solid Br₂.", "Our list of phases has no other structure of this formula, so none was compared.", "Without spin–orbit coupling, the gap in r²SCAN+rVV10 of a halide of Tl or Pb is typically about 10% too narrow.", "With spin–orbit coupling a gap in r²SCAN+rVV10 is usually too narrow, so it needn't be nearer the real one than the gap without."], "structure": {"cell": {"a": 8.059, "b": 4.629, "c": 8.055, "beta": 109.26}, "sites": [["K", "1a", 0, 0, 0], ["Tl", "1f", 0, 0.5, 0.5], ["In", "1e", 0.5, 0.5, 0], ["In", "1g", 0.5, 0, 0.5], ["Br", "2m", 0.2492, 0, 0.7541], ["Br", "2n", 0.2468, 0.5, 0.245]], "relaxed_in": "r²SCAN+rVV10", "before_relaxation": {"source": "a calculated one from the Alexandria database", "space_group": "P2/m", "cell": {"a": 8.21, "b": 4.734, "c": 8.215, "beta": 109.38}, "sites": [["K", "1a", 0, 0, 0], ["Tl", "1f", 0, 0.5, 0.5], ["In", "1e", 0.5, 0.5, 0], ["In", "1g", 0.5, 0, 0.5], ["Br", "2m", 0.2504, 0, 0.7534], ["Br", "2n", 0.2492, 0.5, 0.2469]]}}, "values": {"formation_energy_eV_per_atom": -1.054, "energy_above_hull_meV_per_atom": 50, "cohesive_energy_eV_per_atom": 2.87, "band_gap_eV": 1.9, "gap_is_direct": true, "least_direct_gap_eV": 1.9, "density_g_per_cm3": 4.64, "volume_Å3_per_atom": 35.46, "magnetic_order": "none", "formation_energy_with_spin_orbit_eV_per_atom": -1.028, "band_gap_with_spin_orbit_eV": 1.74, "least_direct_gap_with_spin_orbit_eV": 1.74, "dimensions_of_bonding": 3, "is_polar": false, "nearest_neighbours_Å": {"K–Br": 3.25, "In–Br": 3.27, "Tl–Br": 3.3}, "neighbours": {"K": "6 Br (2 at 3.25 and 4 at 3.26 Å) [KBr₆ octahedron]", "Tl": "6 Br at 3.30 Å [TlBr₆ octahedron]", "In1": "6 Br at 3.27 Å [InBr₆ octahedron]", "In2": "6 Br (4 at 3.31 and 2 at 3.32 Å) [InBr₆ octahedron]", "Br1": "1 K at 3.25 Å, 3 In (2 at 3.27 and 1 at 3.32 Å) and 2 Tl at 3.30 Å", "Br2": "2 K at 3.26 Å, 3 In (1 at 3.27 and 2 at 3.31 Å) and 1 Tl at 3.30 Å"}, "lowest_mixture_of_other_formulas": [{"formula": "InBr", "space_group": "Cmcm", "share_of_atoms": 0.5, "formation_energy_eV_per_atom": -0.741, "structure_is_from": "the Materials Project"}, {"formula": "KBr", "space_group": "Fm-3m", "share_of_atoms": 0.25, "formation_energy_eV_per_atom": -1.979, "structure_is_from": "the Materials Project"}, {"formula": "TlBr", "space_group": "Pm-3m", "share_of_atoms": 0.25, "formation_energy_eV_per_atom": -0.954, "structure_is_from": "the Materials Project"}], "energy_above_that_mixture_meV_per_atom": 50}, "notes_on_the_results": {"notes": ["Through its 6 Br, Tl shares edges with 2 Tl and 6 In, and corners with 6 In. Through its 6 Br, In1 shares edges with 2 Tl and 6 In, and corners with 6 Tl. Through its 6 Br, In2 shares edges with 4 Tl and 6 In. That count leaves out K.", "No moments survive from a start with parallel spins.", "The band gap is direct, at the zone-boundary point k = (0.5, 0.5, −0.5). Here k is in the reciprocal axes of the conventional cell."], "on_the_method": {"known_error": "On compounds with a large volume per atom in our tests, it missed measured formation enthalpies by 0.06 eV per atom and volumes by 1.7% on average. Its competing phases and elements may have used any of our builds. Put on one zero, their energies agreed within 0.13 meV per atom in nine of ten, but about one magnetic run in fifty ended in another state."}}, "run_times": {"relaxation_and_ground_state": ["The learned potential PET-MAD, first guess at the structure, which DFT may not use (8 atoms): 10 s on 4 vCPUs (Intel Xeon).", "Our DFT code, r²SCAN+rVV10 single point, 2 runs (8 atoms): 5 s (24 k-points) and 11 s (32 k-points, spin-polarised) on 4 vCPUs (Intel Xeon).", "Our DFT code, r²SCAN+rVV10 relaxation (8 atoms, 32 k-points, 6 steps): 16 s on 4 vCPUs (Intel Xeon).", "Our DFT code, r²SCAN+rVV10 relaxation (8 atoms, 128 k-points, 4 steps): 13 s on 16 vCPUs (Intel Xeon).", "Our DFT code, r²SCAN+rVV10 single point with band energies (8 atoms, 32 k-points, bands at 96 k-points): 8 s on 16 vCPUs (Intel Xeon).", "Our DFT code, r²SCAN+rVV10 single point with band energies (8 atoms, 32 k-points, bands at 23 k-points): 8 s on 4 vCPUs (Intel Xeon).", "Our DFT code, r²SCAN+rVV10+SOC single point with band energies, 2 runs (8 atoms, 24 k-points): 7 s (bands at 12 k-points) and 8 s (with a search for the band edges over many further k-points) on 16 vCPUs (Intel Xeon).", "Together these used 13 vCPU-minutes."]}}